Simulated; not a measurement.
{"formula": "ZnSn(SO4)2", "space_group": "R-3", "property": "Mössbauer parameters", "of": {"nucleus": "119Sn"}, "method": {"name": "r²SCAN", "program": "dft", "known_error": "In our tests its isomer shifts missed 27 measured ones by 0.12 mm/s on average, and its splittings were typically a quarter off, and too large for tin(II)."}, "notes": ["The parameters are for atoms at rest. Velocities are for the γ ray of 23.87 keV. The splitting has the sign of eQVzz, for the excited level's tabulated quadrupole moment Q of −132 mb (Stone, IAEA, INDC(NDS)-0833, 2021).", "The isomer shift is against CaSnO₃ or SnO₂, from the density at the nucleus by a straight line that is fitted to the measured shifts of 27 sites. How well it ranks similar crystals hasn't been tested.", "Spin–orbit coupling is left out, which can move the gradients at and beside Sn. In our tests it moved some heavy elements' by next to nothing, and Bi's in Bi₂Se₃ by over half.", "The remaining notes are on the crystal's structure and ground state.", "The gap in r²SCAN is typically 20 to 30% too narrow, by our tests."], "structure": {"cell": {"a": 4.791, "c": 21.329}, "sites": [["Zn", "3a", 0, 0, 0], ["Sn", "3b", 0, 0, 0.5], ["S", "6c", 0, 0, 0.2534], ["O", "6c", 0, 0, 0.1835], ["O", "18f", 0.0079, 0.298, 0.7255]], "relaxed_in": "r²SCAN", "starting_structure": "a calculated one from the Alexandria database"}, "values": {"sites": {"Sn": {"isomer_shift_mm_per_s": 4.68, "quadrupole_splitting_mm_per_s": -0.2, "Vzz_1e21_V_per_m2": 2.44, "asymmetry": 0, "Vzz_axis": "along c"}}}, "ground_state": {"method": "r²SCAN", "program": "dft", "energy_above_hull_meV_per_atom": 65, "magnetic_order": "none"}, "notes_on_the_results": {"notes": ["By Löwdin's projections, Sn's valence shell holds 1.98 s and 0.92 p electrons, of which the p orbital along the axis of Vzz holds 0.29 electrons, and the two across it 0.31 each on average. These counts move charge from anions to cations, so they compare only between sites with like neighbours, and to about 0.03 electron. In our tests an imbalance of under 0.2 electron followed the gradient poorly. In a few test crystals an s electron was worth about +3.6 mm/s of shift, and a p electron −0.4."]}, "run_times": {"this_property": ["r²SCAN single point with electric field gradients (12 atoms, 256 k-points): 9 s on 4 vCPUs (AMD EPYC).", "r²SCAN single point (12 atoms, 256 k-points): 11 s on 4 vCPUs (AMD EPYC).", "Together these used 80 vCPU-seconds."]}}